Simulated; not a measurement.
{"fragment": "CH2CCHNH", "formula": "C3H4N", "face": "θ-CuAl₂(101)", "about": "Part of a network of reactions for the thermal atomic layer deposition of CuAl2 on itself. The slab was cut from the crystal at rev-vdW-DF2's lattice (a = 6.044, c = 4.870 Å), and is 6.3 Å thick, with its lowest 42% of atoms held and Al and Cu outermost. In rev-vdW-DF2 its surface energy is 20% above that of the lowest face that was tried, (001), at chemical potentials midway between those of the film's equilibria with its two neighbouring solids. In rev-vdW-DF2's tests of this slab with Cl, CO and an adatom, a finer k-mesh than the energies' moved an energy of adsorption by up to 0.03 eV (2.5%), a wider cell (where the site was the same) by 0.01 eV (1.1%), and more held layers by 0.11 eV (10.4%), where the percentages are of those energies' mean size. By rev-vdW-DF2's static energies this ending would take up more Al even at the film's Al-poor limit, so a lone fragment here binds to a face that would probably be partly covered. The film is taken to be this form of the crystal, though it may grow in another, or be amorphous.", "method": "Plane-wave PAW DFT. rev-vdW-DF2 made the structures and vibrations, from starts that learned potentials proposed, and r²SCAN+rVV10, optB88-vdW and RPBE are single points on those structures. optB88-vdW is close kin to rev-vdW-DF2, so their agreement shows little, and RPBE has no dispersion, so it binds large fragments too weakly. A star marks what is adsorbed. Each fragment is alone in its cell on a clean face, where a film that grows is crowded and rough. Energies are electronic, with no zero-point energy unless they say so. The slab is Al48Cu24, with its lowest 30 atoms held, in a cell of 1.41 nm² by 22.5 Å, with a dipole correction. Its k-mesh is 2×2 shifted for structures and 3×3 shifted for energies, which are extrapolated from a Gaussian smearing of 0.2 eV. Each energy had a search for lower electronic states. rev-vdW-DF2's also tested for a magnet, and the other methods have spin only where it found one. Free molecules and solids were relaxed in rev-vdW-DF2 too, in cells and meshes of their own, and each method has one cutoff for them and the slab. Atoms count as bonded within 1.22 times the sum of their covalent radii plus 0.1 Å, and hollows of different stacking aren't told apart. Wavenumbers are with the slab held still, so by the reduced mass the stretch of a bond to one of its atoms is too low, by up to about half where that atom is much the lighter.", "search": "The learned potential PET-MAD relaxed 112 starts, which were made by docking it at random sites. It then tried 64 changes to the lowest. Another learned potential relaxed 144 more starts. DFT relaxed 2 of the proposed structures.", "known_errors": ["Against 9 binding energies of H, O and small molecules on Ru, Rh and Ir, derived from measurements, the mean absolute error was 0.33 eV (29% of the mean size) in rev-vdW-DF2, 0.49 (43%) in r²SCAN+rVV10, 0.33 (29%) in optB88-vdW and 0.29 (25%) in RPBE. In rev-vdW-DF2, all of them were too strong. RPBE's error is mostly that of NH₃ and two alkanes, which it binds too weakly or not at all. In rev-vdW-DF2, 7 differences between them of over 0.2 eV (0.61 on average) were 25% off, and 100% had the right sign. So rev-vdW-DF2 missed our pass mark (0.2 eV and 25%, with differences under 50% off and 85% right in sign). Trends between faces are barely tested. No measured case had a halogen, a precursor or a large ligand, or was on Mo or a compound.", "A random 75 early fragments were searched again, about three times as hard and from another seed. In rev-vdW-DF2 that found a state over 0.1 eV lower (3% of a mean formation energy) in 6 of them, by at most 0.8 eV. The larger ones among them had had about 50 to 65 starts on PET-MAD, where later ones have 112."], "formation_energy_eV": {"reaction": "3 CH4(g) + NH3(g) → CH2CCHNH* + 5.5 H2(g)", "rev-vdW-DF2": 3.09, "r²SCAN+rVV10": 3.4, "optB88-vdW": 2.98, "RPBE": 4.33, "range": "1.35 eV, 39% of their mean size (0.42 eV without RPBE)", "signs": "agree"}, "in_rev-vdW-DF2": {"bonded": "C to 1 Al; C to 1 Al and 1 Cu; N to 1 Al", "bonds_to_the_slab_Å": {"C1–Al(s)": [2.02], "C4–Cu(s)": [2.03], "C4–Al(s)": [2.09], "N7–Al(s)": [1.88]}, "own_bonds_Å": {"C1–H2": 1.1, "C1–H3": 1.11, "C1–C4": 1.52, "C4–C5": 1.39, "C5–H6": 1.1, "C5–N7": 1.35, "N7–H8": 1.02}, "bader_charge_e": -1.88, "bader_charges_e": {"C1": -0.62, "H2": 0.0, "H3": 0.0, "C4": -0.69, "C5": 0.46, "H6": 0.04, "N7": -1.43, "H8": 0.37}, "work_function_eV": {"clean": 4.6, "with_it": 4.21}, "d_band_centre_of_the_bonded_atoms_when_clean_eV": -3.3, "largest_move_of_a_slab_atom_Å": 0.39, "poses_and_their_eV_above_it_on_the_structures_mesh": [["C to 1 Al; C to 1 Al and 1 Cu; N to 1 Al", 0.0], ["C to 1 Al; C to 1 Al and 1 Cu; N to 1 Al", 0.1]], "structure_Å": "C1 0.00 0.00 1.62; H2 -0.69 -0.37 2.40; H3 0.50 0.91 2.00; C4 0.96 -1.08 1.14; C5 1.71 -1.87 2.00; H6 1.87 -1.57 3.04; N7 2.27 -3.04 1.60; H8 2.94 -3.45 2.25; Al(s) -1.08 0.53 -0.01; Al(s) 2.08 -0.37 -0.48; Cu(s) 0.08 -2.03 -0.42; Al(s) 1.81 -3.77 -0.07"}, "run_times": ["a search for a fragment's poses with the learned potential PET-MAD (80 atoms): 651 s on 16 vCPUs (Intel Xeon).", "relaxations with a learned potential, and not DFT (80 atoms): 22 s on one shared H100.", "rev-vdW-DF2 relaxation of a slab, 3 runs (72 to 80 atoms): 53 to 100 s each on 16 vCPUs (AMD EPYC, Intel Xeon).", "rev-vdW-DF2 single point on a slab, with a search for lower electronic states, 3 runs (72 to 80 atoms): 18 to 276 s each on 16 vCPUs (AMD EPYC, Intel Xeon).", "r²SCAN+rVV10 single point on a slab, with a search for lower electronic states, 2 runs (72 to 80 atoms): 152 to 169 s each on 16 vCPUs (AMD EPYC, Intel Xeon).", "optB88-vdW single point on a slab, with a search for lower electronic states, 2 runs (72 to 80 atoms): 28 to 41 s each on 16 vCPUs (AMD EPYC).", "RPBE single point on a slab, with a search for lower electronic states, 2 runs (72 to 80 atoms): 21 to 35 s each on 16 vCPUs (AMD EPYC).", "rev-vdW-DF2 force constants of an adsorbate by finite differences in the DFT code, 2 runs (80 atoms): 273 to 541 s each on 16 vCPUs (AMD EPYC, Intel Xeon)."]}